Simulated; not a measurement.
{"formula": "IrInSn", "space_group": "F-43m", "property": "band gap", "method": {"name": "HSE06, without phonons or spin–orbit coupling", "program": "dft", "known_error": "In our tests HSE06 closed several narrow gaps, of up to 0.3 eV, and an optical one of 0.75 eV. A zero can also be false where the real crystal has a lower symmetry."}, "values": {"band_gap_eV": 0.0, "band_gap_with_spin_orbit_eV": null}, "structure": {"cell": {"a": 6.346}, "sites": [["Ir", "4a", 0, 0, 0], ["In", "4c", 0.25, 0.25, 0.25], ["Sn", "4d", 0.75, 0.75, 0.75]], "relaxed_in": "r²SCAN", "starting_structure": "a calculated one from the Alexandria database"}, "ground_state": {"method": "r²SCAN", "program": "dft", "energy_above_hull_meV_per_atom": 32, "band_gap_eV": 0.0, "band_gap_with_spin_orbit_eV": 0.0, "magnetic_order": "none"}, "notes_on_the_results": {"notes": ["HSE06 with spin–orbit coupling wasn't run, since so plain a metal would have no gap with it either."]}, "run_times": {"this_property": ["HSE06 single point with band energies (3 atoms, 6×6×6 k-mesh, bands at 2 k-points): 25 s on 16 vCPUs (AMD EPYC)."]}}